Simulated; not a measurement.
{"material": "amorphous Ga₀.₆Ge₀.₄O₁.₇ on GaN", "family": "amorphous insulators on GaN and silicon carbide", "design": {"channel": "GaN", "host": "Ga", "guest": "Ge", "share": 0.4, "nitrogen": 0}, "what": "one periodic stack of amorphous Ga₀.₆Ge₀.₄O₁.₇ and GaN(0001), with two interfaces", "formula": "Ga148Ge19H18N120O89", "method": "Quenched from the melt with the learned potential PET-MAD, and partly relaxed in r²SCAN with the channel's inner planes held. The barriers use this stack's line-up, HSE06 edges for the channel, and dielectric-dependent PBE0 edges for the vibrating glass. The channel is two mirrored halves, whose backs are capped with hydrogen and face each other across a gap.", "check_against_measurements": {"summary": "Barriers for holes were compared with 18 photoemission values from three groups, mostly of simple oxides on GaN. A change of insulator within one group's values was 0.63 eV off, against 1.03 eV for predicting no change, but among the metal oxides alone it was hardly better than predicting no change. Barriers for electrons failed the same check (1.6 eV off, no better than no change), and oxynitrides, the interface's own dipole and the other properties are unchecked.", "properties": {"barrier for holes": {"bar": "missed, with an error in a change of 0.63 eV, where 0.5 was allowed and predicting no change gives 1.03", "least_change_taken_as_resolved": "0.65 eV"}}, "failed": {"barrier for electrons": "an error in a change of 1.63 eV, against a bar of 0.50 and 1.60 for predicting no change"}}, "known_limit": "Against 12 measured cases on GaN and SiC, ten of this method's conduction edges were within about 0.8 eV, as often high as low. MgO's was about 3 eV too low, and that of an oxide of Al and Ti 1.5 eV too high. So a change in the barrier for electrons between insulators was no better than predicting none.", "caveats": ["By our own rule, a cell is partly crystallised if its cations' strongest Bragg peak is over half a perfect crystal's. Glassy ones have 0.15 to 0.4 of it, and some lie between.", "The hybrid's gaps of these glasses can miss those of real films by about 2 eV either way. Silica's is 9.9 eV against a measured 8.9 (Afanas'ev and Stesmans, 2000), and MgO's barriers on GaN are 2.3 eV for holes and 0.1 for electrons, against a measured 1.2 and 2.8 (Supardan and colleagues, 2019)."], "against_photoemission": "This very pair wasn't compared. In the check's Ga₂O₃ on GaN, the insulator's conduction edge over the channel's valence edge is 0.38 eV below one group's measured value, and the barrier for holes is within 0.1 eV of one group's measured value. This design may miss by another amount.", "quench_ps": 13.8, "partly_crystallised": false, "strongest_bragg_peak_of_the_cations": 0.29, "barriers_ev": {"electrons": 0.704, "holes": 1.821}, "r2scan_gap_at_one_k_point_ev": 2.23, "largest_force_left_ev_angstrom": 0.139, "structure_from_learned_potential": {"lattice_angstrom": [[9.567, 5.524, 0.0], [-9.567, 5.524, 0.0], [0.0, 0.0, 48.61]], "sites_fractional": [["Ga", 0.0019, 0.5017, 0.5761], ["Ga", 0.1626, 0.8342, 0.5755], ["Ga", 0.9989, 0.0043, 0.576], ["Ga", 0.1641, 0.3363, 0.5753], ["Ga", 0.3331, 0.6745, 0.578], ["Ga", 0.3323, 0.1644, 0.5749], ["Ga", 0.5004, 0.5019, 0.5742], ["Ga", 0.6689, 0.8388, 0.5767], ["Ga", 0.5071, 0.0064, 0.5809], ["Ga", 0.6664, 0.336, 0.5782], ["Ga", 0.8297, 0.6675, 0.5797], ["Ga", 0.8328, 0.1709, 0.5786], ["N", 0.166, 0.6684, 0.5627], ["N", 0.3368, 0.9993, 0.5647], ["N", 0.1682, 0.1705, 0.5628], ["N", 0.3339, 0.5062, 0.5642], ["N", 0.5015, 0.8393, 0.5649], ["N", 0.5004, 0.3339, 0.5633], ["N", 0.6668, 0.6698, 0.564], ["N", 0.8344, 0.0075, 0.5636], ["N", 0.6676, 0.1705, 0.5646], ["N", 0.834, 0.5036, 0.5651], ["N", 0.9932, 0.8336, 0.5641], ["N", 0.9977, 0.3337, 0.5634], ["Ga", 0.1668, 0.6665, 0.5234], ["Ga", 0.3349, 0.9994, 0.5242], ["Ga", 0.1667, 0.167, 0.5232], ["Ga", 0.3332, 0.5015, 0.5237], ["Ga", 0.5, 0.8347, 0.5246], ["Ga", 0.5007, 0.3331, 0.5234], ["Ga", 0.6678, 0.6679, 0.5238], ["Ga", 0.8336, 0.0017, 0.5238], ["Ga", 0.6666, 0.1667, 0.5246], ["Ga", 0.8333, 0.5007, 0.5245], ["Ga", 0.9983, 0.8327, 0.524], ["Ga", 0.9988, 0.3327, 0.5236], ["N", 0.0, 0.5, 0.5106], ["N", 0.1667, 0.8333, 0.5106], ["N", 0.0, 0.0, 0.5106], ["N", 0.1667, 0.3333, 0.5106], ["N", 0.3333, 0.6667, 0.5106], ["N", 0.3333, 0.1667, 0.5106], ["N", 0.5, 0.5, 0.5106], ["N", 0.6667, 0.8333, 0.5106], ["N", 0.5, 0.0, 0.5106], ["N", 0.6667, 0.3333, 0.5106], ["N", 0.8333, 0.6667, 0.5106], ["N", 0.8333, 0.1667, 0.5106], ["Ga", 0.0, 0.5, 0.4703], ["Ga", 0.1667, 0.8333, 0.4703], ["Ga", 0.0, 0.0, 0.4703], ["Ga", 0.1667, 0.3333, 0.4703], ["Ga", 0.3333, 0.6667, 0.4703], ["Ga", 0.3333, 0.1667, 0.4703], ["Ga", 0.5, 0.5, 0.4703], ["Ga", 0.6667, 0.8333, 0.4703], ["Ga", 0.5, 0.0, 0.4703], ["Ga", 0.6667, 0.3333, 0.4703], ["Ga", 0.8333, 0.6667, 0.4703], ["Ga", 0.8333, 0.1667, 0.4703], ["N", 0.1667, 0.6667, 0.4572], ["N", 0.3333, 1.0, 0.4572], ["N", 0.1667, 0.1667, 0.4572], ["N", 0.3333, 0.5, 0.4572], ["N", 0.5, 0.8333, 0.4572], ["N", 0.5, 0.3333, 0.4572], ["N", 0.6667, 0.6667, 0.4572], ["N", 0.8333, 1.0, 0.4572], ["N", 0.6667, 0.1667, 0.4572], ["N", 0.8333, 0.5, 0.4572], ["N", 0.0, 0.8333, 0.4572], ["N", 1.0, 0.3333, 0.4572], ["Ga", 0.1667, 0.6667, 0.4169], ["Ga", 0.3333, 1.0, 0.4169], ["Ga", 0.1667, 0.1667, 0.4169], ["Ga", 0.3333, 0.5, 0.4169], ["Ga", 0.5, 0.8333, 0.4169], ["Ga", 0.5, 0.3333, 0.4169], ["Ga", 0.6667, 0.6667, 0.4169], ["Ga", 0.8333, 1.0, 0.4169], ["Ga", 0.6667, 0.1667, 0.4169], ["Ga", 0.8333, 0.5, 0.4169], ["Ga", 0.0, 0.8333, 0.4169], ["Ga", 1.0, 0.3333, 0.4169], ["N", 0.0, 0.5, 0.4037], ["N", 0.1667, 0.8333, 0.4037], ["N", 0.0, 0.0, 0.4037], ["N", 0.1667, 0.3333, 0.4037], ["N", 0.3333, 0.6667, 0.4037], ["N", 0.3333, 0.1667, 0.4037], ["N", 0.5, 0.5, 0.4037], ["N", 0.6667, 0.8333, 0.4037], ["N", 0.5, 0.0, 0.4037], ["N", 0.6667, 0.3333, 0.4037], ["N", 0.8333, 0.6667, 0.4037], ["N", 0.8333, 0.1667, 0.4037], ["Ga", 0.0, 0.5, 0.3635], ["Ga", 0.1667, 0.8333, 0.3635], ["Ga", 0.0, 0.0, 0.3635], ["Ga", 0.1667, 0.3333, 0.3635], ["Ga", 0.3333, 0.6667, 0.3635], ["Ga", 0.3333, 0.1667, 0.3635], ["Ga", 0.5, 0.5, 0.3635], ["Ga", 0.6667, 0.8333, 0.3635], ["Ga", 0.5, 0.0, 0.3635], ["Ga", 0.6667, 0.3333, 0.3635], ["Ga", 0.8333, 0.6667, 0.3635], ["Ga", 0.8333, 0.1667, 0.3635], ["N", 0.1667, 0.6667, 0.3503], ["N", 0.3333, 1.0, 0.3503], ["N", 0.1667, 0.1667, 0.3503], ["N", 0.3333, 0.5, 0.3503], ["N", 0.5, 0.8333, 0.3503], ["N", 0.5, 0.3333, 0.3503], ["N", 0.6667, 0.6667, 0.3503], ["N", 0.8333, 1.0, 0.3503], ["N", 0.6667, 0.1667, 0.3503], ["N", 0.8333, 0.5, 0.3503], ["N", 0.0, 0.8333, 0.3503], ["N", 1.0, 0.3333, 0.3503], ["H", 0.3333, 1.0, 0.3293], ["H", 0.1667, 0.1667, 0.3293], ["H", 0.3333, 0.5, 0.3293], ["H", 0.5, 0.8333, 0.3293], ["H", 0.6667, 0.6667, 0.3293], ["H", 0.6667, 0.1667, 0.3293], ["H", 0.8333, 0.5, 0.3293], ["H", 0.0, 0.8333, 0.3293], ["H", 1.0, 0.3333, 0.3293], ["Ga", 0.9965, 0.4969, 0.0036], ["Ga", 0.1689, 0.8364, 0.9986], ["Ga", 0.0007, 0.9956, 0.9998], ["Ga", 0.1652, 0.3276, 0.0011], ["Ga", 0.3328, 0.6626, 0.0012], ["Ga", 0.3373, 0.1674, 0.9991], ["Ga", 0.5028, 0.5009, 0.0015], ["Ga", 0.6677, 0.8305, 0.0017], ["Ga", 0.506, 0.9975, 0.9969], ["Ga", 0.6683, 0.3358, 0.0006], ["Ga", 0.8385, 0.6703, 0.0004], ["Ga", 0.8382, 0.1638, 0.9982], ["N", 0.1678, 0.6674, 0.0127], ["N", 0.3403, 0.0008, 0.0115], ["N", 0.1686, 0.163, 0.0129], ["N", 0.3337, 0.4962, 0.0136], ["N", 0.498, 0.8302, 0.0134], ["N", 0.5017, 0.3343, 0.0138], ["N", 0.6699, 0.6643, 0.0137], ["N", 0.8345, 0.9963, 0.0137], ["N", 0.6703, 0.1676, 0.0113], ["N", 0.8324, 0.5015, 0.0141], ["N", 0.0032, 0.8332, 0.0139], ["N", 1.0, 0.3306, 0.0143], ["Ga", 0.1674, 0.6679, 0.0533], ["Ga", 0.3349, 0.0002, 0.0522], ["Ga", 0.167, 0.1657, 0.0531], ["Ga", 0.3332, 0.4993, 0.0537], ["Ga", 0.4997, 0.8338, 0.0533], ["Ga", 0.5, 0.3331, 0.0536], ["Ga", 0.6675, 0.6665, 0.0537], ["Ga", 0.8341, 0.0, 0.0533], ["Ga", 0.6673, 0.1663, 0.0523], ["Ga", 0.8325, 0.5003, 0.054], ["Ga", 0.0008, 0.8337, 0.0534], ["Ga", 0.9994, 0.3318, 0.0538], ["N", 0.0, 0.5, 0.0666], ["N", 0.1667, 0.8333, 0.0666], ["N", 0.0, 0.0, 0.0666], ["N", 0.1667, 0.3333, 0.0666], ["N", 0.3333, 0.6667, 0.0666], ["N", 0.3333, 0.1667, 0.0666], ["N", 0.5, 0.5, 0.0666], ["N", 0.6667, 0.8333, 0.0666], ["N", 0.5, 0.0, 0.0666], ["N", 0.6667, 0.3333, 0.0666], ["N", 0.8333, 0.6667, 0.0666], ["N", 0.8333, 0.1667, 0.0666], ["Ga", 0.0, 0.5, 0.1069], ["Ga", 0.1667, 0.8333, 0.1069], ["Ga", 0.0, 0.0, 0.1069], ["Ga", 0.1667, 0.3333, 0.1069], ["Ga", 0.3333, 0.6667, 0.1069], ["Ga", 0.3333, 0.1667, 0.1069], ["Ga", 0.5, 0.5, 0.1069], ["Ga", 0.6667, 0.8333, 0.1069], ["Ga", 0.5, 0.0, 0.1069], ["Ga", 0.6667, 0.3333, 0.1069], ["Ga", 0.8333, 0.6667, 0.1069], ["Ga", 0.8333, 0.1667, 0.1069], ["N", 0.1667, 0.6667, 0.12], ["N", 0.3333, 1.0, 0.12], ["N", 0.1667, 0.1667, 0.12], ["N", 0.3333, 0.5, 0.12], ["N", 0.5, 0.8333, 0.12], ["N", 0.5, 0.3333, 0.12], ["N", 0.6667, 0.6667, 0.12], ["N", 0.8333, 1.0, 0.12], ["N", 0.6667, 0.1667, 0.12], ["N", 0.8333, 0.5, 0.12], ["N", 0.0, 0.8333, 0.12], ["N", 1.0, 0.3333, 0.12], ["Ga", 0.1667, 0.6667, 0.1603], ["Ga", 0.3333, 1.0, 0.1603], ["Ga", 0.1667, 0.1667, 0.1603], ["Ga", 0.3333, 0.5, 0.1603], ["Ga", 0.5, 0.8333, 0.1603], ["Ga", 0.5, 0.3333, 0.1603], ["Ga", 0.6667, 0.6667, 0.1603], ["Ga", 0.8333, 1.0, 0.1603], ["Ga", 0.6667, 0.1667, 0.1603], ["Ga", 0.8333, 0.5, 0.1603], ["Ga", 0.0, 0.8333, 0.1603], ["Ga", 1.0, 0.3333, 0.1603], ["N", 0.0, 0.5, 0.1735], ["N", 0.1667, 0.8333, 0.1735], ["N", 0.0, 0.0, 0.1735], ["N", 0.1667, 0.3333, 0.1735], ["N", 0.3333, 0.6667, 0.1735], ["N", 0.3333, 0.1667, 0.1735], ["N", 0.5, 0.5, 0.1735], ["N", 0.6667, 0.8333, 0.1735], ["N", 0.5, 0.0, 0.1735], ["N", 0.6667, 0.3333, 0.1735], ["N", 0.8333, 0.6667, 0.1735], ["N", 0.8333, 0.1667, 0.1735], ["Ga", 0.0, 0.5, 0.2137], ["Ga", 0.1667, 0.8333, 0.2137], ["Ga", 0.0, 0.0, 0.2137], ["Ga", 0.1667, 0.3333, 0.2137], ["Ga", 0.3333, 0.6667, 0.2137], ["Ga", 0.3333, 0.1667, 0.2137], ["Ga", 0.5, 0.5, 0.2137], ["Ga", 0.6667, 0.8333, 0.2137], ["Ga", 0.5, 0.0, 0.2137], ["Ga", 0.6667, 0.3333, 0.2137], ["Ga", 0.8333, 0.6667, 0.2137], ["Ga", 0.8333, 0.1667, 0.2137], ["N", 0.1667, 0.6667, 0.2269], ["N", 0.3333, 1.0, 0.2269], ["N", 0.1667, 0.1667, 0.2269], ["N", 0.3333, 0.5, 0.2269], ["N", 0.5, 0.8333, 0.2269], ["N", 0.5, 0.3333, 0.2269], ["N", 0.6667, 0.6667, 0.2269], ["N", 0.8333, 1.0, 0.2269], ["N", 0.6667, 0.1667, 0.2269], ["N", 0.8333, 0.5, 0.2269], ["N", 0.0, 0.8333, 0.2269], ["N", 1.0, 0.3333, 0.2269], ["H", 0.3333, 1.0, 0.2479], ["H", 0.1667, 0.1667, 0.2479], ["H", 0.3333, 0.5, 0.2479], ["H", 0.5, 0.8333, 0.2479], ["H", 0.6667, 0.6667, 0.2479], ["H", 0.6667, 0.1667, 0.2479], ["H", 0.8333, 0.5, 0.2479], ["H", 0.0, 0.8333, 0.2479], ["H", 1.0, 0.3333, 0.2479], ["O", 0.8257, 0.1814, 0.8805], ["Ga", 0.4973, 0.9645, 0.6539], ["O", 0.1076, 0.0019, 0.6635], ["Ga", 0.9881, 0.5235, 0.8979], ["O", 0.4325, 0.3996, 0.8321], ["O", 0.3179, 0.2694, 0.6597], ["O", 0.3266, 0.1741, 0.6129], ["Ga", 0.6611, 0.2009, 0.7059], ["Ga", 0.9143, 0.9851, 0.8345], ["Ga", 0.9965, 0.1336, 0.9449], ["O", 0.7437, 0.3879, 0.7084], ["Ge", 0.3549, 0.4925, 0.8425], ["O", 0.1564, 0.1865, 0.7089], ["Ga", 0.1875, 0.3, 0.679], ["O", 0.7893, 0.6442, 0.6173], ["Ge", 0.4674, 0.8173, 0.8456], ["Ga", 0.2296, 0.7992, 0.6837], ["Ge", 0.1906, 0.3657, 0.9011], ["Ge", 0.3351, 0.0075, 0.7379], ["O", 0.3265, 0.7124, 0.615], ["O", 0.9404, 0.722, 0.8561], ["Ga", 0.0354, 0.9738, 0.7617], ["O", 0.6711, 0.3881, 0.963], ["O", 0.3497, 0.461, 0.9184], ["Ga", 0.5954, 0.4108, 0.8231], ["Ga", 0.3184, 0.3324, 0.6249], ["Ge", 0.8582, 0.697, 0.7232], ["O", 0.387, 0.7829, 0.6733], ["O", 0.6315, 0.788, 0.9652], ["O", 0.3051, 0.6081, 0.9629], ["Ge", 0.7084, 0.2339, 0.6354], ["O", 0.0141, 0.1923, 0.6583], ["O", 0.674, 0.8948, 0.7543], ["O", 0.7887, 0.1472, 0.719], ["Ga", 0.8699, 0.7786, 0.8859], ["O", 0.5027, 0.504, 0.9612], ["O", 0.9937, 0.8906, 0.9122], ["O", 0.7731, 0.8805, 0.8045], ["O", 0.1339, 0.3165, 0.9633], ["O", 0.7224, 0.6293, 0.9009], ["O", 0.6646, 0.3413, 0.6161], ["Ge", 0.5454, 0.4812, 0.6985], ["Ge", 0.1624, 0.6841, 0.6265], ["Ga", 0.8872, 0.2806, 0.8495], ["O", 0.0084, 0.986, 0.9617], ["O", 0.2554, 0.5052, 0.815], ["Ge", 0.7372, 0.0004, 0.8837], ["Ga", 0.2846, 0.0864, 0.6465], ["O", 0.5134, 0.3342, 0.912], ["Ga", 0.0199, 0.3565, 0.6382], ["O", 0.9804, 0.475, 0.8619], ["O", 0.5395, 0.9175, 0.8161], ["O", 0.8469, 0.1303, 0.9621], ["O", 0.8049, 0.4187, 0.9117], ["O", 0.1714, 0.3495, 0.6136], ["Ga", 0.1974, 0.6433, 0.8119], ["O", 0.6778, 0.6337, 0.7135], ["O", 0.7491, 0.9805, 0.919], ["O", 0.5792, 0.2701, 0.8], ["O", 0.4896, 0.475, 0.6132], ["O", 0.8443, 0.355, 0.8203], ["Ge", 0.6805, 0.7661, 0.775], ["Ge", 0.6796, 0.8409, 0.6474], ["Ga", 0.8522, 0.5192, 0.9447], ["O", 0.4928, 0.7532, 0.9219], ["Ge", 0.8041, 0.0726, 0.7483], ["O", 0.6524, 0.9597, 0.6642], ["O", 0.2137, 0.6608, 0.7119], ["O", 0.7446, 0.1455, 0.778], ["O", 0.4659, 0.3297, 0.7185], ["O", 0.8438, 0.8821, 0.6609], ["O", 0.9227, 0.6711, 0.6917], ["O", 0.2125, 0.6122, 0.7744], ["O", 0.9748, 0.4769, 0.9655], ["O", 0.4761, 0.6638, 0.8526], ["Ga", 0.1232, 0.4695, 0.9511], ["O", 0.7786, 0.6958, 0.7605], ["O", 0.2852, 0.8691, 0.7595], ["Ga", 0.3108, 0.6047, 0.6863], ["O", 0.8198, 0.911, 0.8682], ["O", 0.6905, 0.4184, 0.8564], ["O", 0.0138, 0.6604, 0.923], ["O", 0.8693, 0.682, 0.962], ["O", 0.3878, 0.4947, 0.6959], ["Ga", 0.8871, 0.6265, 0.7801], ["O", 0.3681, 0.205, 0.9623], ["Ge", 0.5055, 0.3453, 0.9466], ["O", 0.5053, 0.0938, 0.7278], ["Ge", 0.9787, 0.0276, 0.6457], ["O", 0.8719, 0.1248, 0.8286], ["O", 0.2216, 0.931, 0.7078], ["O", 0.2374, 0.0909, 0.7507], ["Ge", 0.7442, 0.3063, 0.7891], ["O", 0.8656, 0.3719, 0.6558], ["O", 0.028, 0.0369, 0.6125], ["Ga", 0.8738, 0.5376, 0.8397], ["O", 0.1069, 0.6635, 0.6602], ["O", 0.6076, 0.1633, 0.667], ["O", 0.3282, 0.9601, 0.6575], ["O", 0.5765, 0.6614, 0.6528], ["O", 0.5543, 0.0538, 0.6182], ["O", 0.0807, 0.9992, 0.8356], ["Ga", 0.3275, 0.5304, 0.7774], ["O", 0.8386, 0.4437, 0.768], ["Ga", 0.3003, 0.2769, 0.7359], ["Ge", 0.6378, 0.5589, 0.6362], ["Ge", 0.0213, 0.8242, 0.9422], ["O", 0.5633, 0.9304, 0.8728], ["O", 0.7026, 0.8766, 0.6126], ["O", 0.7664, 0.5676, 0.8117], ["Ge", 0.6113, 0.9025, 0.9427], ["O", 0.0092, 0.8439, 0.7878], ["O", 0.5147, 0.6397, 0.784], ["O", 0.0442, 0.5105, 0.6136], ["O", 0.9594, 0.0895, 0.7618], ["O", 0.1671, 0.8558, 0.9615], ["Ga", 0.8451, 0.4907, 0.6798], ["O", 0.1707, 0.4489, 0.667], ["O", 0.5344, 0.9852, 0.9597], ["O", 0.9573, 0.8913, 0.7255], ["O", 0.2164, 0.3908, 0.8659], ["O", 0.0799, 0.1964, 0.911], ["O", 0.1082, 0.4646, 0.9133], ["Ga", 0.6715, 0.4507, 0.8926], ["O", 0.9862, 0.6767, 0.7454], ["O", 0.2603, 0.3763, 0.7583], ["O", 0.6322, 0.4651, 0.6665], ["O", 0.2903, 0.7625, 0.8404], ["O", 0.8468, 0.2175, 0.6167], ["Ga", 0.0475, 0.8288, 0.8249], ["Ga", 0.0991, 0.9988, 0.7013], ["Ga", 0.7162, 0.0173, 0.8059], ["O", 0.0356, 0.6547, 0.813], ["Ge", 0.4386, 0.6025, 0.9411], ["Ga", 0.1651, 0.6934, 0.7458], ["O", 0.1325, 0.8111, 0.6123]]}, "structure_after_r2scan": {"lattice_angstrom": [[9.567, 5.524, 0.0], [-9.567, 5.524, 0.0], [0.0, 0.0, 48.61]], "sites_fractional": [["Ga", 0.0019, 0.5017, 0.5761], ["Ga", 0.1626, 0.8342, 0.5755], ["Ga", 0.9989, 0.0043, 0.576], ["Ga", 0.1641, 0.3363, 0.5753], ["Ga", 0.3331, 0.6745, 0.578], ["Ga", 0.3323, 0.1644, 0.5749], ["Ga", 0.5004, 0.5019, 0.5742], ["Ga", 0.6689, 0.8388, 0.5767], ["Ga", 0.5071, 0.0064, 0.5809], ["Ga", 0.6664, 0.336, 0.5782], ["Ga", 0.8297, 0.6675, 0.5797], ["Ga", 0.8328, 0.1709, 0.5786], ["N", 0.166, 0.6684, 0.5627], ["N", 0.3368, 0.9993, 0.5647], ["N", 0.1682, 0.1705, 0.5628], ["N", 0.3339, 0.5062, 0.5642], ["N", 0.5015, 0.8393, 0.5649], ["N", 0.5004, 0.3339, 0.5633], ["N", 0.6668, 0.6698, 0.564], ["N", 0.8344, 0.0075, 0.5636], ["N", 0.6676, 0.1705, 0.5646], ["N", 0.834, 0.5036, 0.5651], ["N", 0.9932, 0.8336, 0.5641], ["N", 0.9977, 0.3337, 0.5634], ["Ga", 0.1668, 0.6665, 0.5234], ["Ga", 0.3349, 0.9994, 0.5242], ["Ga", 0.1667, 0.167, 0.5232], ["Ga", 0.3332, 0.5015, 0.5237], ["Ga", 0.5, 0.8347, 0.5246], ["Ga", 0.5007, 0.3331, 0.5234], ["Ga", 0.6678, 0.6679, 0.5238], ["Ga", 0.8336, 0.0017, 0.5238], ["Ga", 0.6666, 0.1667, 0.5246], ["Ga", 0.8333, 0.5007, 0.5245], ["Ga", 0.9983, 0.8327, 0.524], ["Ga", 0.9988, 0.3327, 0.5236], ["N", 0.0, 0.5, 0.5106], ["N", 0.1667, 0.8333, 0.5106], ["N", 0.0, 0.0, 0.5106], ["N", 0.1667, 0.3333, 0.5106], ["N", 0.3333, 0.6667, 0.5106], ["N", 0.3333, 0.1667, 0.5106], ["N", 0.5, 0.5, 0.5106], ["N", 0.6667, 0.8333, 0.5106], ["N", 0.5, 0.0, 0.5106], ["N", 0.6667, 0.3333, 0.5106], ["N", 0.8333, 0.6667, 0.5106], ["N", 0.8333, 0.1667, 0.5106], ["Ga", 0.0, 0.5, 0.4703], ["Ga", 0.1667, 0.8333, 0.4703], ["Ga", 0.0, 0.0, 0.4703], ["Ga", 0.1667, 0.3333, 0.4703], ["Ga", 0.3333, 0.6667, 0.4703], ["Ga", 0.3333, 0.1667, 0.4703], ["Ga", 0.5, 0.5, 0.4703], ["Ga", 0.6667, 0.8333, 0.4703], ["Ga", 0.5, 0.0, 0.4703], ["Ga", 0.6667, 0.3333, 0.4703], ["Ga", 0.8333, 0.6667, 0.4703], ["Ga", 0.8333, 0.1667, 0.4703], ["N", 0.1667, 0.6667, 0.4572], ["N", 0.3333, 1.0, 0.4572], ["N", 0.1667, 0.1667, 0.4572], ["N", 0.3333, 0.5, 0.4572], ["N", 0.5, 0.8333, 0.4572], ["N", 0.5, 0.3333, 0.4572], ["N", 0.6667, 0.6667, 0.4572], ["N", 0.8333, 1.0, 0.4572], ["N", 0.6667, 0.1667, 0.4572], ["N", 0.8333, 0.5, 0.4572], ["N", 0.0, 0.8333, 0.4572], ["N", 1.0, 0.3333, 0.4572], ["Ga", 0.1667, 0.6667, 0.4169], ["Ga", 0.3333, 1.0, 0.4169], ["Ga", 0.1667, 0.1667, 0.4169], ["Ga", 0.3333, 0.5, 0.4169], ["Ga", 0.5, 0.8333, 0.4169], ["Ga", 0.5, 0.3333, 0.4169], ["Ga", 0.6667, 0.6667, 0.4169], ["Ga", 0.8333, 1.0, 0.4169], ["Ga", 0.6667, 0.1667, 0.4169], ["Ga", 0.8333, 0.5, 0.4169], ["Ga", 0.0, 0.8333, 0.4169], ["Ga", 1.0, 0.3333, 0.4169], ["N", 0.0, 0.5, 0.4037], ["N", 0.1667, 0.8333, 0.4037], ["N", 0.0, 0.0, 0.4037], ["N", 0.1667, 0.3333, 0.4037], ["N", 0.3333, 0.6667, 0.4037], ["N", 0.3333, 0.1667, 0.4037], ["N", 0.5, 0.5, 0.4037], ["N", 0.6667, 0.8333, 0.4037], ["N", 0.5, 0.0, 0.4037], ["N", 0.6667, 0.3333, 0.4037], ["N", 0.8333, 0.6667, 0.4037], ["N", 0.8333, 0.1667, 0.4037], ["Ga", 0.0, 0.5, 0.3635], ["Ga", 0.1667, 0.8333, 0.3635], ["Ga", 0.0, 0.0, 0.3635], ["Ga", 0.1667, 0.3333, 0.3635], ["Ga", 0.3333, 0.6667, 0.3635], ["Ga", 0.3333, 0.1667, 0.3635], ["Ga", 0.5, 0.5, 0.3635], ["Ga", 0.6667, 0.8333, 0.3635], ["Ga", 0.5, 0.0, 0.3635], ["Ga", 0.6667, 0.3333, 0.3635], ["Ga", 0.8333, 0.6667, 0.3635], ["Ga", 0.8333, 0.1667, 0.3635], ["N", 0.1667, 0.6667, 0.3503], ["N", 0.3333, 1.0, 0.3503], ["N", 0.1667, 0.1667, 0.3503], ["N", 0.3333, 0.5, 0.3503], ["N", 0.5, 0.8333, 0.3503], ["N", 0.5, 0.3333, 0.3503], ["N", 0.6667, 0.6667, 0.3503], ["N", 0.8333, 1.0, 0.3503], ["N", 0.6667, 0.1667, 0.3503], ["N", 0.8333, 0.5, 0.3503], ["N", 0.0, 0.8333, 0.3503], ["N", 1.0, 0.3333, 0.3503], ["H", 0.3333, 1.0, 0.3293], ["H", 0.1667, 0.1667, 0.3293], ["H", 0.3333, 0.5, 0.3293], ["H", 0.5, 0.8333, 0.3293], ["H", 0.6667, 0.6667, 0.3293], ["H", 0.6667, 0.1667, 0.3293], ["H", 0.8333, 0.5, 0.3293], ["H", 0.0, 0.8333, 0.3293], ["H", 1.0, 0.3333, 0.3293], ["Ga", 0.9965, 0.4969, 0.0036], ["Ga", 0.1689, 0.8364, 0.9986], ["Ga", 0.0007, 0.9956, 0.9998], ["Ga", 0.1652, 0.3276, 0.0011], ["Ga", 0.3328, 0.6626, 0.0012], ["Ga", 0.3373, 0.1674, 0.9991], ["Ga", 0.5028, 0.5009, 0.0015], ["Ga", 0.6677, 0.8305, 0.0017], ["Ga", 0.506, 0.9975, 0.9969], ["Ga", 0.6683, 0.3358, 0.0006], ["Ga", 0.8385, 0.6703, 0.0004], ["Ga", 0.8382, 0.1638, 0.9982], ["N", 0.1678, 0.6674, 0.0127], ["N", 0.3403, 0.0008, 0.0115], ["N", 0.1686, 0.163, 0.0129], ["N", 0.3337, 0.4962, 0.0136], ["N", 0.498, 0.8302, 0.0134], ["N", 0.5017, 0.3343, 0.0138], ["N", 0.6699, 0.6643, 0.0137], ["N", 0.8345, 0.9963, 0.0137], ["N", 0.6703, 0.1676, 0.0113], ["N", 0.8324, 0.5015, 0.0141], ["N", 0.0032, 0.8332, 0.0139], ["N", 1.0, 0.3306, 0.0143], ["Ga", 0.1674, 0.6679, 0.0533], ["Ga", 0.3349, 0.0002, 0.0522], ["Ga", 0.167, 0.1657, 0.0531], ["Ga", 0.3332, 0.4993, 0.0537], ["Ga", 0.4997, 0.8338, 0.0533], ["Ga", 0.5, 0.3331, 0.0536], ["Ga", 0.6675, 0.6665, 0.0537], ["Ga", 0.8341, 0.0, 0.0533], ["Ga", 0.6673, 0.1663, 0.0523], ["Ga", 0.8325, 0.5003, 0.054], ["Ga", 0.0008, 0.8337, 0.0534], ["Ga", 0.9994, 0.3318, 0.0538], ["N", 0.0, 0.5, 0.0666], ["N", 0.1667, 0.8333, 0.0666], ["N", 0.0, 0.0, 0.0666], ["N", 0.1667, 0.3333, 0.0666], ["N", 0.3333, 0.6667, 0.0666], ["N", 0.3333, 0.1667, 0.0666], ["N", 0.5, 0.5, 0.0666], ["N", 0.6667, 0.8333, 0.0666], ["N", 0.5, 0.0, 0.0666], ["N", 0.6667, 0.3333, 0.0666], ["N", 0.8333, 0.6667, 0.0666], ["N", 0.8333, 0.1667, 0.0666], ["Ga", 0.0, 0.5, 0.1069], ["Ga", 0.1667, 0.8333, 0.1069], ["Ga", 0.0, 0.0, 0.1069], ["Ga", 0.1667, 0.3333, 0.1069], ["Ga", 0.3333, 0.6667, 0.1069], ["Ga", 0.3333, 0.1667, 0.1069], ["Ga", 0.5, 0.5, 0.1069], ["Ga", 0.6667, 0.8333, 0.1069], ["Ga", 0.5, 0.0, 0.1069], ["Ga", 0.6667, 0.3333, 0.1069], ["Ga", 0.8333, 0.6667, 0.1069], ["Ga", 0.8333, 0.1667, 0.1069], ["N", 0.1667, 0.6667, 0.12], ["N", 0.3333, 1.0, 0.12], ["N", 0.1667, 0.1667, 0.12], ["N", 0.3333, 0.5, 0.12], ["N", 0.5, 0.8333, 0.12], ["N", 0.5, 0.3333, 0.12], ["N", 0.6667, 0.6667, 0.12], ["N", 0.8333, 1.0, 0.12], ["N", 0.6667, 0.1667, 0.12], ["N", 0.8333, 0.5, 0.12], ["N", 0.0, 0.8333, 0.12], ["N", 1.0, 0.3333, 0.12], ["Ga", 0.1667, 0.6667, 0.1603], ["Ga", 0.3333, 1.0, 0.1603], ["Ga", 0.1667, 0.1667, 0.1603], ["Ga", 0.3333, 0.5, 0.1603], ["Ga", 0.5, 0.8333, 0.1603], ["Ga", 0.5, 0.3333, 0.1603], ["Ga", 0.6667, 0.6667, 0.1603], ["Ga", 0.8333, 1.0, 0.1603], ["Ga", 0.6667, 0.1667, 0.1603], ["Ga", 0.8333, 0.5, 0.1603], ["Ga", 0.0, 0.8333, 0.1603], ["Ga", 1.0, 0.3333, 0.1603], ["N", 0.0, 0.5, 0.1735], ["N", 0.1667, 0.8333, 0.1735], ["N", 0.0, 0.0, 0.1735], ["N", 0.1667, 0.3333, 0.1735], ["N", 0.3333, 0.6667, 0.1735], ["N", 0.3333, 0.1667, 0.1735], ["N", 0.5, 0.5, 0.1735], ["N", 0.6667, 0.8333, 0.1735], ["N", 0.5, 0.0, 0.1735], ["N", 0.6667, 0.3333, 0.1735], ["N", 0.8333, 0.6667, 0.1735], ["N", 0.8333, 0.1667, 0.1735], ["Ga", 0.0, 0.5, 0.2137], ["Ga", 0.1667, 0.8333, 0.2137], ["Ga", 0.0, 0.0, 0.2137], ["Ga", 0.1667, 0.3333, 0.2137], ["Ga", 0.3333, 0.6667, 0.2137], ["Ga", 0.3333, 0.1667, 0.2137], ["Ga", 0.5, 0.5, 0.2137], ["Ga", 0.6667, 0.8333, 0.2137], ["Ga", 0.5, 0.0, 0.2137], ["Ga", 0.6667, 0.3333, 0.2137], ["Ga", 0.8333, 0.6667, 0.2137], ["Ga", 0.8333, 0.1667, 0.2137], ["N", 0.1667, 0.6667, 0.2269], ["N", 0.3333, 1.0, 0.2269], ["N", 0.1667, 0.1667, 0.2269], ["N", 0.3333, 0.5, 0.2269], ["N", 0.5, 0.8333, 0.2269], ["N", 0.5, 0.3333, 0.2269], ["N", 0.6667, 0.6667, 0.2269], ["N", 0.8333, 1.0, 0.2269], ["N", 0.6667, 0.1667, 0.2269], ["N", 0.8333, 0.5, 0.2269], ["N", 0.0, 0.8333, 0.2269], ["N", 1.0, 0.3333, 0.2269], ["H", 0.3333, 1.0, 0.2479], ["H", 0.1667, 0.1667, 0.2479], ["H", 0.3333, 0.5, 0.2479], ["H", 0.5, 0.8333, 0.2479], ["H", 0.6667, 0.6667, 0.2479], ["H", 0.6667, 0.1667, 0.2479], ["H", 0.8333, 0.5, 0.2479], ["H", 0.0, 0.8333, 0.2479], ["H", 1.0, 0.3333, 0.2479], ["O", 0.8257, 0.1814, 0.8805], ["Ga", 0.4973, 0.9645, 0.6539], ["O", 0.1076, 0.0019, 0.6635], ["Ga", 0.9881, 0.5235, 0.8979], ["O", 0.4325, 0.3996, 0.8321], ["O", 0.3179, 0.2694, 0.6597], ["O", 0.3266, 0.1741, 0.6129], ["Ga", 0.6611, 0.2009, 0.7059], ["Ga", 0.9143, 0.9851, 0.8345], ["Ga", 0.9965, 0.1336, 0.9449], ["O", 0.7437, 0.3879, 0.7084], ["Ge", 0.3549, 0.4925, 0.8425], ["O", 0.1564, 0.1865, 0.7089], ["Ga", 0.1875, 0.3, 0.679], ["O", 0.7893, 0.6442, 0.6173], ["Ge", 0.4674, 0.8173, 0.8456], ["Ga", 0.2296, 0.7992, 0.6837], ["Ge", 0.1906, 0.3657, 0.9011], ["Ge", 0.3351, 0.0075, 0.7379], ["O", 0.3265, 0.7124, 0.615], ["O", 0.9404, 0.722, 0.8561], ["Ga", 0.0354, 0.9738, 0.7617], ["O", 0.6711, 0.3881, 0.963], ["O", 0.3497, 0.461, 0.9184], ["Ga", 0.5954, 0.4108, 0.8231], ["Ga", 0.3184, 0.3324, 0.6249], ["Ge", 0.8582, 0.697, 0.7232], ["O", 0.387, 0.7829, 0.6733], ["O", 0.6315, 0.788, 0.9652], ["O", 0.3051, 0.6081, 0.9629], ["Ge", 0.7084, 0.2339, 0.6354], ["O", 0.0141, 0.1923, 0.6583], ["O", 0.674, 0.8948, 0.7543], ["O", 0.7887, 0.1472, 0.719], ["Ga", 0.8699, 0.7786, 0.8859], ["O", 0.5027, 0.504, 0.9612], ["O", 0.9937, 0.8906, 0.9122], ["O", 0.7731, 0.8805, 0.8045], ["O", 0.1339, 0.3165, 0.9633], ["O", 0.7224, 0.6293, 0.9009], ["O", 0.6646, 0.3413, 0.6161], ["Ge", 0.5454, 0.4812, 0.6985], ["Ge", 0.1624, 0.6841, 0.6265], ["Ga", 0.8872, 0.2806, 0.8495], ["O", 0.0084, 0.986, 0.9617], ["O", 0.2554, 0.5052, 0.815], ["Ge", 0.7372, 0.0004, 0.8837], ["Ga", 0.2846, 0.0864, 0.6465], ["O", 0.5134, 0.3342, 0.912], ["Ga", 0.0199, 0.3565, 0.6382], ["O", 0.9804, 0.475, 0.8619], ["O", 0.5395, 0.9175, 0.8161], ["O", 0.8469, 0.1303, 0.9621], ["O", 0.8049, 0.4187, 0.9117], ["O", 0.1714, 0.3495, 0.6136], ["Ga", 0.1974, 0.6433, 0.8119], ["O", 0.6778, 0.6337, 0.7135], ["O", 0.7491, 0.9805, 0.919], ["O", 0.5792, 0.2701, 0.8], ["O", 0.4896, 0.475, 0.6132], ["O", 0.8443, 0.355, 0.8203], ["Ge", 0.6805, 0.7661, 0.775], ["Ge", 0.6796, 0.8409, 0.6474], ["Ga", 0.8522, 0.5192, 0.9447], ["O", 0.4928, 0.7532, 0.9219], ["Ge", 0.8041, 0.0726, 0.7483], ["O", 0.6524, 0.9597, 0.6642], ["O", 0.2137, 0.6608, 0.7119], ["O", 0.7446, 0.1455, 0.778], ["O", 0.4659, 0.3297, 0.7185], ["O", 0.8438, 0.8821, 0.6609], ["O", 0.9227, 0.6711, 0.6917], ["O", 0.2125, 0.6122, 0.7744], ["O", 0.9748, 0.4769, 0.9655], ["O", 0.4761, 0.6638, 0.8526], ["Ga", 0.1232, 0.4695, 0.9511], ["O", 0.7786, 0.6958, 0.7605], ["O", 0.2852, 0.8691, 0.7595], ["Ga", 0.3108, 0.6047, 0.6863], ["O", 0.8198, 0.911, 0.8682], ["O", 0.6905, 0.4184, 0.8564], ["O", 0.0138, 0.6604, 0.923], ["O", 0.8693, 0.682, 0.962], ["O", 0.3878, 0.4947, 0.6959], ["Ga", 0.8871, 0.6265, 0.7801], ["O", 0.3681, 0.205, 0.9623], ["Ge", 0.5055, 0.3453, 0.9466], ["O", 0.5053, 0.0938, 0.7278], ["Ge", 0.9787, 0.0276, 0.6457], ["O", 0.8719, 0.1248, 0.8286], ["O", 0.2216, 0.931, 0.7078], ["O", 0.2374, 0.0909, 0.7507], ["Ge", 0.7442, 0.3063, 0.7891], ["O", 0.8656, 0.3719, 0.6558], ["O", 0.028, 0.0369, 0.6125], ["Ga", 0.8738, 0.5376, 0.8397], ["O", 0.1069, 0.6635, 0.6602], ["O", 0.6076, 0.1633, 0.667], ["O", 0.3282, 0.9601, 0.6575], ["O", 0.5765, 0.6614, 0.6528], ["O", 0.5543, 0.0538, 0.6182], ["O", 0.0807, 0.9992, 0.8356], ["Ga", 0.3275, 0.5304, 0.7774], ["O", 0.8386, 0.4437, 0.768], ["Ga", 0.3003, 0.2769, 0.7359], ["Ge", 0.6378, 0.5589, 0.6362], ["Ge", 0.0213, 0.8242, 0.9422], ["O", 0.5633, 0.9304, 0.8728], ["O", 0.7026, 0.8766, 0.6126], ["O", 0.7664, 0.5676, 0.8117], ["Ge", 0.6113, 0.9025, 0.9427], ["O", 0.0092, 0.8439, 0.7878], ["O", 0.5147, 0.6397, 0.784], ["O", 0.0442, 0.5105, 0.6136], ["O", 0.9594, 0.0895, 0.7618], ["O", 0.1671, 0.8558, 0.9615], ["Ga", 0.8451, 0.4907, 0.6798], ["O", 0.1707, 0.4489, 0.667], ["O", 0.5344, 0.9852, 0.9597], ["O", 0.9573, 0.8913, 0.7255], ["O", 0.2164, 0.3908, 0.8659], ["O", 0.0799, 0.1964, 0.911], ["O", 0.1082, 0.4646, 0.9133], ["Ga", 0.6715, 0.4507, 0.8926], ["O", 0.9862, 0.6767, 0.7454], ["O", 0.2603, 0.3763, 0.7583], ["O", 0.6322, 0.4651, 0.6665], ["O", 0.2903, 0.7625, 0.8404], ["O", 0.8468, 0.2175, 0.6167], ["Ga", 0.0475, 0.8288, 0.8249], ["Ga", 0.0991, 0.9988, 0.7013], ["Ga", 0.7162, 0.0173, 0.8059], ["O", 0.0356, 0.6547, 0.813], ["Ge", 0.4386, 0.6025, 0.9411], ["Ga", 0.1651, 0.6934, 0.7458], ["O", 0.1325, 0.8111, 0.6123]]}, "definitions": "The barrier for holes is the channel's valence edge less the insulator's, and that for electrons is the insulator's conduction edge less the channel's. By our own rule, the glass's valence edge passes over one filled level for every 20 anions, which in oxides usually puts it 0.2 to 0.7 eV under the highest, and with nitrogen can put it further. Its conduction edge passes over up to as many empty levels that are spread over fewer than ten atoms.", "run_times": ["r²SCAN and HSE06 on the channel's crystal (4 atoms): 11 s on 16 vCPUs (Intel Xeon).", "melt, quench and vibrations of the glass with PET-MAD, 6 runs (116 atoms): 2,116 to 2,447 s each on 4 vCPUs (AMD EPYC).", "r²SCAN relaxation of the glass in the DFT code, 6 runs (116 atoms): 174 to 456 s each on 16 vCPUs (AMD EPYC, Intel Xeon).", "levels of the glass in the DFT code, once with HSE06 and twice with dielectric-dependent PBE0, 6 runs (116 atoms): 401 to 1,393 s each on 16 vCPUs (AMD EPYC).", "melt and quench of the insulator on the channel with PET-MAD, 10 runs (304 atoms): 1,415 to 4,714 s each on 16 vCPUs (AMD EPYC).", "r²SCAN relaxation of the stack in the DFT code, 10 runs (394 atoms): 307 to 777 s each on 16 vCPUs (AMD EPYC, Intel Xeon)."]}